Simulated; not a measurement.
{"formula": "Zr4O5N2", "space_group": "P1", "property": "orbital make-up of the electronic states", "method": {"name": "r²SCAN, with Löwdin's projections of the states", "program": "our DFT code", "known_error": "In our tests on 61 crystals, our DFT code and VASP agreed within 0.05 eV on a centre and 1 point on a share nine times in ten, but another choice of orbitals often changes a share by 10 to 60% of itself, and typically moves a centre by 0.1 eV, or by 0.3 for an early metal's d and 0.7 for a metal's p."}, "notes": ["Our DFT code projects the states on free atoms' orbitals, made orthogonal by Löwdin's method, and our own script averages over energy, so counts and shares are approximate.", "A shell's centre is the mean energy of the middle 80% of its filled states, over all its element's atoms, and its marks are the means around their 10% and 90% points. Its count includes its share of the bonds, so a formally empty shell has one too.", "What a shell has below the lowest energy that is counted, as in the 2s bands of N, O and F, is left out, so its count can be short.", "Energies are from the valence-band top, and states are counted down to −12 eV. A shell may have gaps between its marks, so its centre is a mean and needn't be a level. Weight in a distant band can pull a mark far out, and the centre too.", "The shares of the highest filled and the lowest empty state are means over any states that are degenerate with them. Those within 0.3 eV can differ, since a flatter band nearby can outweigh that state.", "The rest of the states lies in shells that aren't named, such as most elements' outer s, or in no orbital, as between the atoms. Most metals' empty p shells aren't projected on, so their neighbours' counts and shares take in part of that weight.", "The remaining notes are on the crystal's structure and ground state.", "The gap in r²SCAN is typically 20 to 30% too narrow, by our tests."], "values": {"filled_shells": {"Zr 4d": {"electrons_per_atom": 1.8, "centre_eV": -3.84, "lower_mark_eV": -5.6, "upper_mark_eV": -1.4}, "O 2p": {"electrons_per_atom": 4.9, "centre_eV": -3.73, "lower_mark_eV": -5.5, "upper_mark_eV": -1.7}, "N 2p": {"electrons_per_atom": 4.2, "centre_eV": -1.85, "lower_mark_eV": -4.1, "upper_mark_eV": -0.6}}, "shares_within_0.3_eV_of_the_valence_band_top_percent": {"N 2p": 63, "O 2p": 24, "Zr 4d": 10, "the rest": 4}, "shares_within_0.3_eV_of_the_conduction_band_bottom_percent": {"Zr 4d": 88, "O 2p": 6, "N 2p": 3, "the rest": 2}, "shares_of_the_highest_filled_state_percent": {"N 2p": 61, "O 2p": 29, "Zr 4d": 8, "the rest": 3}, "shares_of_the_lowest_empty_state_percent": {"Zr 4d": 90, "O 2p": 5, "N 2p": 3, "the rest": 2}}, "structure": {"cell": {"a": 8.804, "b": 8.804, "c": 8.815, "alpha": 109.39, "beta": 109.39, "gamma": 109.56}, "sites": [["Zr", "1a", 0, 0, 0], ["Zr", "1a", 0.0015, 0.7685, 0.2519], ["Zr", "1a", 0.0281, 0.4878, 0.5382], ["Zr", "1a", 0.0568, 0.2993, 0.833], ["Zr", "1a", 0.2488, 0.252, 0.5391], ["Zr", "1a", 0.273, 0.5584, 0.3076], ["Zr", "1a", 0.288, 0.7914, 0.0393], ["Zr", "1a", 0.2989, 0.0612, 0.8347], ["Zr", "1a", 0.4873, 0.0309, 0.5381], ["Zr", "1a", 0.503, 0.788, 0.7694], ["Zr", "1a", 0.5379, 0.5461, 0.0834], ["Zr", "1a", 0.5554, 0.2745, 0.3045], ["Zr", "1a", 0.7394, 0.7427, 0.5331], ["Zr", "1a", 0.7599, 0.9974, 0.2457], ["Zr", "1a", 0.7865, 0.5085, 0.7643], ["Zr", "1a", 0.7923, 0.2803, 0.0394], ["O", "1a", 0.0018, 0.0041, 0.7553], ["O", "1a", 0.0117, 0.7609, 0.0137], ["O", "1a", 0.0175, 0.5569, 0.3073], ["O", "1a", 0.0358, 0.0388, 0.268], ["O", "1a", 0.0531, 0.5257, 0.801], ["O", "1a", 0.2237, 0.9879, 0.5374], ["O", "1a", 0.2444, 0.7843, 0.7572], ["O", "1a", 0.2617, 0.7941, 0.2789], ["O", "1a", 0.2911, 0.5468, 0.068], ["O", "1a", 0.3023, 0.3037, 0.8093], ["O", "1a", 0.4898, 0.4929, 0.3008], ["O", "1a", 0.5225, 0.0547, 0.8013], ["O", "1a", 0.55, 0.2985, 0.0689], ["O", "1a", 0.5597, 0.0277, 0.3173], ["O", "1a", 0.7324, 0.7338, 0.7791], ["O", "1a", 0.748, 0.5191, 0.0041], ["O", "1a", 0.7624, 0.018, 0.0095], ["O", "1a", 0.7844, 0.2536, 0.7666], ["O", "1a", 0.7914, 0.261, 0.2778], ["O", "1a", 0.9879, 0.2282, 0.5414], ["N", "1a", 0.0494, 0.2828, 0.0686], ["N", "1a", 0.28, 0.4998, 0.5374], ["N", "1a", 0.2821, 0.049, 0.0668], ["N", "1a", 0.4986, 0.2853, 0.5411], ["N", "1a", 0.5146, 0.7539, 0.0061], ["N", "1a", 0.5351, 0.81, 0.5394], ["N", "1a", 0.7858, 0.7855, 0.32], ["N", "1a", 0.8061, 0.535, 0.5391]], "relaxed_in": "r²SCAN", "starting_structure": "a calculated one from the Materials Project"}, "ground_state": {"method": "r²SCAN", "program": "our DFT code", "energy_above_hull_meV_per_atom": 16, "magnetic_order": "none"}, "notes_on_the_results": {"notes": ["The remaining notes are on the crystal's structure and ground state.", "Another structure of this formula, one from the Materials Project in space group I4cm, lies 15 meV per atom below the crystal."]}, "run_times": {"this_property": ["Our DFT code, r²SCAN single point with density of states (44 atoms, 4×4×4 k-mesh, 8×8×8 k-mesh for the density of states): 16 min on 16 vCPUs (AMD EPYC)."]}}